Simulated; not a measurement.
{"formula": "CuAlCl4", "space_group": "P-42c", "property": "doping limits", "method": {"name": "r²SCAN supercells of the charged native defects, at one k-point, corrected for their size, and set against HSE06's band edges", "program": "VASP 6.6.1, with our DFT code for the band edges and the permittivity, and pydefect 0.10.1 for the correction", "known_error": "Where two crystals' limits differed by 0.75 eV or more, the one with the lower value had reached the higher measured carrier density in 26 of 26 p-type pairs, mostly against three oxides, and 36 of 47 n-type ones, and in wide gaps the limits can be too hopeful by 0.7 eV or more."}, "notes": ["The limits are from vacancies of Cu, Al and Cl; interstitial Cu, Al and Cl; the antisites Cl on Cu, Cl on Al, Cu on Cl, Al on Cl, Al on Cu and Cu on Al. Net charges are in brackets, with any spin. With its electrons paired, each is taken at its usual charges, or, if it has none, at growing charges of both signs, up to one that is too great for it, and beyond 4 only as far as its ions' full charges lead. Unpaired electrons are tried where one of those states has a level for them. A listed state needn't be the defect's stable one anywhere in the gap, and at a high charge may include carriers that the host traps beside it. The supercell has 48 atoms, and its images lie 10.9 Å apart. There, at one mean-value k-point, away from Γ, VASP relaxed 58 defect structures with PBEsol, and then, with r²SCAN, each defect's best at each charge that it held. A relaxation stops, often at its first step in the second functional, once it is predicted to gain under 4 meV more in the first or 8 meV in the second, and that gain is counted. One that runs out of steps may have up to 50 meV left. The size correction (after Kumagai and Oba) uses a static permittivity of 4.1 to 5.4 by axis.", "A limit is the Fermi level at which the first of these native defects costs nothing, and says nothing of whether a dopant dissolves or is shallow. The growth may be as rich in Cl as the element is at 0 K, and isn't limited by the hot gas.", "Aligned by the mean electrostatic potential, HSE06's valence-band top lies 1.21 eV below r²SCAN's, and its conduction-band bottom 0.23 eV above r²SCAN's, whose gap is 3.05 eV with the supercell's settings. HSE06 can make a gap this wide too narrow, and both limits too hopeful. In our tests the limits were up to 0.7 eV too hopeful in main-group oxides and nitrides, and the gaps fell shortest in salts, while those of titanates and a tantalate were about right. The chemical potentials are bounded by the crystal's competing phases, calculated in our DFT code with r²SCAN at 0 K. Any lower form of its own formula is ignored.", "The remaining notes are on the crystal's structure and ground state.", "r²SCAN puts Cu's and Ag's filled d levels too high, so such a compound's gap is typically 1 to 2 eV too narrow, and can close."], "caution": "Some of these results are doubtful; see the notes after them.", "values": {"host_band_gap_eV": 4.49, "p_type_limit_above_valence_band_eV": 0.0, "n_type_limit_below_conduction_band_eV": 2.86, "growth_for_these_limits": "the best for each doping", "are_only_lower_bounds": true}, "structure": {"cell": {"a": 5.432, "c": 10.016}, "sites": [["Cu", "2e", 0, 0, 0], ["Al", "2b", 0.5, 0, 0.25], ["Cl", "8n", 0.2329, 0.2711, 0.6278]], "relaxed_in": "r²SCAN", "starting_structure": "a calculated one from the Materials Project"}, "ground_state": {"method": "r²SCAN", "program": "our DFT code", "energy_above_hull_meV_per_atom": 0, "magnetic_order": "none"}, "notes_on_the_results": {"notes": ["p-type limit: 0.00 eV, counted from the valence-band top into the gap. With the Fermi level there, interstitial Cu (+) costs nothing. By HSE06's edges that is too near the edge to tell whether p-type doping is hindered. This is in the growth that favours p-type doping most, with chemical potentials, counted from the elements at 0 K, of −0.22 eV for Cu, −3.97 eV for Al and −1.05 eV for Cl, in equilibrium with solid AlCl₃ from the Materials Project and solid Cu₃Cl₄ from OQMD. The limit depends on how stable solid Cu₃Cl₄ really is, for which only a predicted structure was used.", "In that growth, with the Fermi level at the valence-band top, the formation energies, in the order in which the donors would pin it, are 0.00 eV for interstitial Cu (+), 1.54 eV for Al on Cu (2+), 0.86 eV for the Cl vacancy (+), 3.11 eV for interstitial Al (3+), 1.22 eV for interstitial Cl (+), 4.15 eV for interstitial Al (2+, spin 1/2), 4.32 eV for Al on Cl (2+), 3.22 eV for Al on Cu (+, spin 1/2) and 5.93 eV for Al on Cl (+, spin 1/2). Interstitial Cu (+) has 4 Cl at 2.33 Å.", "n-type limit: 2.86 eV, counted from the conduction-band bottom into the gap. With the Fermi level there, the Cu vacancy (−) costs nothing. This is in the growth that favours n-type doping most, with chemical potentials, counted from the elements at 0 K, of 0.00 eV for Cu, −3.33 eV for Al and −1.27 eV for Cl, in equilibrium with elemental Cu and solid AlCl₃ from the Materials Project.", "In that growth, with the Fermi level at the conduction-band bottom, the formation energies, in the order in which the acceptors would pin it, are −2.86 eV for the Cu vacancy (−), −1.91 eV for Cu on Al (−, spin 1/2), −3.68 eV for the Al vacancy (2−, spin 1/2), −3.01 eV for Cl on Cu (2−), −2.97 eV for Cu on Al (2−), −3.93 eV for the Al vacancy (3−), −1.26 eV for interstitial Cl (−), −2.34 eV for the Al vacancy (4−, spin 1/2), −0.56 eV for Cl on Al (2−), 0.15 eV for the Cl vacancy (−), 0.59 eV for Cu on Cl (2−), 1.95 eV for Cu on Cl (3−, spin 1/2), 0.80 eV for Cl on Al (−, spin 1/2), 4.77 eV for Al on Cl (3−, spin 1/2), 1.70 eV for Cu on Cl (−, spin 1/2), 3.98 eV for Al on Cl (2−) and 4.92 eV for Al on Cl (−, spin 1/2). Where a defect costs more at a greater charge, by these energies it never takes that charge with the Fermi level in the gap. For a lower form of Cl on Cu (2−), Cl on Cu (4−), Cl on Al (4−), Cl on Al (3−), Cu on Cl (4−) and Al on Cl (4−) there is only a rough estimate from PBEsol, by which each would pin the Fermi level later. Around the Cu vacancy (−), its 4 nearest Cl (at first 2.33 Å away) move about 0.05 Å outwards.", "Cl on Cu (2+), Cl on Cu (+), Cl on Al (2+), Cu on Cl (2+), Cu on Cl (+) and Cl on Cu (−) are left out, since each doesn't hold that charge here, and takes electrons from the valence band or from distant atoms. Cl on Al (+) and Al on Cl (4+) are left out, since each gave no energy, so a limit may in truth lie deeper in the gap. Whether a defect holds a charge was tested only in PBEsol or r²SCAN, so a state that is left out might be held with the Fermi level between r²SCAN's band edge and HSE06's. The p-type limit lies beyond r²SCAN's own band edge, so such a state could pin the Fermi level sooner. One of the runs for Cl on Cu (2+) gave no usable energy, so a cheaper form may have been missed.", "A self-trapped hole in the perfect crystal, which isn't counted here, costs nothing with the Fermi level 0.26 eV above the valence-band top, so by this method it pins the Fermi level there first."]}, "run_times": {"this_property": ["Our DFT code, r²SCAN single point (12 atoms, 36 k-points): 6 s on 4 vCPUs (Intel Xeon 6975P-C).", "Our DFT code, HSE06 single point with band energies (12 atoms, 18 k-points, bands at 1 k-point): 29 s on 16 vCPUs (AMD EPYC).", "Our DFT code, r²SCAN single point with band energies (12 atoms, 64 k-points, bands at 4 k-points): 13 s on 4 vCPUs (AMD EPYC).", "Our DFT code, r²SCAN DFPT Γ-point phonons, permittivity and Born charges with their ground state (12 atoms, 36 k-points, further k-points of its own for the field's response): 62 s on 4 vCPUs (Intel Xeon 6975P-C).", "pydefect, finite-size charge corrections, 80 runs: 2 to 4 s each on 4 vCPUs, summing to 3.9 min.", "Its runs, timed or not, include those on the perfect crystal, and any on an element, but not those behind its hull of competing phases."]}}